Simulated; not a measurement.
{"formula": "NH6PO4", "space_group": "I-42d", "property": "Bader charges", "method": {"name": "r²SCAN, with Bader's analysis of the density", "program": "our DFT code", "known_error": "In our tests on over 100 crystals, our DFT code's and VASP's mean charges of an element differed by 0.01 e in the median, and by about 0.3 e at most, in perchlorates, where our DFT code's match a calculation with all the electrons."}, "notes": ["Sites are numbered by element in the order of the structure's list, and are given only where an element's atoms differ by 0.05 e or more.", "A Bader charge is not an oxidation state: in a salt it's usually smaller, and in an alloy it also counts how the atoms share the space.", "Our own script averages the atoms' charges, and gives any maximum of the density on a bond between two like atoms of a non-metal or metalloid to those atoms.", "The remaining notes are on the crystal's structure and ground state.", "The gap in r²SCAN is typically 20 to 30% too narrow, by our tests."], "values": {"mean_charges_e": {"N": -1.19, "H": 0.56, "P": 3.88, "O": -1.52}, "charges_of_unlike_sites_e": {"H1": 0.67, "H2": 0.51}, "mean_basin_volumes_Å3": {"N": 16.7, "H": 2.1, "P": 2.9, "O": 17.4}}, "structure": {"cell": {"a": 7.371, "c": 7.633}, "sites": [["N", "4a", 0, 0, 0], ["H", "8d", 0.3551, 0.25, 0.125], ["H", "16e", -0.1136, 0.5185, 0.1736], ["P", "4b", 0, 0, 0.5], ["O", "16e", 0.0881, 0.6493, 0.8632]], "relaxed_in": "r²SCAN", "starting_structure": "a calculated one from the Materials Project"}, "ground_state": {"method": "r²SCAN", "program": "our DFT code", "energy_above_hull_meV_per_atom": 6, "magnetic_order": "none"}, "notes_on_the_results": {"notes": ["The remaining notes are on the crystal's structure and ground state.", "The crystal lies 6 meV per atom above another structure of this formula, one from the Materials Project in space group Fdd2, made of separate H₂PO₄ and NH₄ groups."]}, "run_times": {"this_property": ["Our DFT code, r²SCAN single point with Bader charges (24 atoms, 192 k-points): 21 s on 4 vCPUs (AMD EPYC)."]}}